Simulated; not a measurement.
{"formula": "Ti2MnIr2AuAl2", "space_group": "P-4m2", "property": "Bader charges", "method": {"name": "r²SCAN, with Bader's analysis of the density", "program": "our DFT code", "known_error": "In our tests on over 100 crystals, our DFT code's and VASP's mean charges of an element differed by 0.01 e in the median, and by about 0.3 e at most, in perchlorates, where our DFT code's match a calculation with all the electrons."}, "notes": ["Sites are numbered by element in the order of the structure's list, and are given only where an element's atoms differ by 0.05 e or more.", "A Bader charge is not an oxidation state: in a salt it's usually smaller, and in an alloy it also counts how the atoms share the space.", "Our own script averages the atoms' charges, and gives any maximum of the density on a bond between two like atoms of a non-metal or metalloid to those atoms.", "Electrons between the atoms, as in an electride, count as an atom's unless the density has a maximum there.", "The values leave out spin–orbit coupling."], "structure": {"cell": {"a": 4.271, "c": 6.255}, "sites": [["Ti", "2g", 0, 0.5, 0.2319], ["Mn", "1a", 0, 0, 0], ["Ir", "1b", 0.5, 0.5, 0], ["Ir", "1d", 0, 0, 0.5], ["Au", "1c", 0.5, 0.5, 0.5], ["Al", "2g", 0, 0.5, 0.7601]], "relaxed_in": "r²SCAN", "starting_structure": "a calculated one from the Open Quantum Materials Database"}, "values": {"mean_charges_e": {"Ti": 1.49, "Mn": -0.51, "Ir": -2.51, "Au": -1.34, "Al": 1.94}, "charges_of_unlike_sites_e": {"Ir1": -2.83, "Ir2": -2.19}, "mean_basin_volumes_Å3": {"Ti": 9.0, "Mn": 14.4, "Ir": 24.7, "Au": 20.8, "Al": 5.8}}, "ground_state": {"method": "r²SCAN", "program": "our DFT code", "energy_above_hull_meV_per_atom": 80, "magnetic_order": "none"}, "run_times": {"this_property": ["Our DFT code, r²SCAN single point with Bader charges (8 atoms, 768 k-points): 33 s on 4 vCPUs (AMD EPYC)."]}}